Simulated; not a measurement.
{"formula": "Sr3UO2(TeO3)4", "space_group": "C2/c", "property": "Bader charges", "method": {"name": "r²SCAN, with Bader's analysis of the density", "program": "our DFT code", "known_error": "In our tests on over 100 crystals, our DFT code's and VASP's mean charges of an element differed by 0.01 e in the median, and by about 0.3 e at most, in perchlorates, where our DFT code's match a calculation with all the electrons."}, "notes": ["Sites are numbered by element in the order of the structure's list, and are given only where an element's atoms differ by 0.05 e or more.", "A Bader charge is not an oxidation state: in a salt it's usually smaller, and in an alloy it also counts how the atoms share the space.", "Our own script averages the atoms' charges, and gives any maximum of the density on a bond between two like atoms of a non-metal or metalloid to those atoms.", "The values leave out spin–orbit coupling.", "The remaining notes are on the crystal's structure and ground state.", "Where empty 5f levels set the gap, that in r²SCAN can be far narrower than a hybrid functional's, and we haven't tested it against measurement.", "With spin–orbit coupling a gap in r²SCAN is usually too narrow, so it needn't be nearer the real one than the gap without."], "caution": "The crystal's structure or ground state is in some doubt; see the notes after the results.", "values": {"mean_charges_e": {"Sr": 1.68, "U": 3.05, "Te": 2.32, "O": -1.24}, "charges_of_unlike_sites_e": {"O1": -1.32, "O2": -1.31, "O3": -1.3, "O4": -1.27, "O5": -1.25, "O6": -1.0, "O7": -1.24}, "mean_basin_volumes_Å3": {"Sr": 17.0, "U": 14.9, "Te": 21.6, "O": 16.7}}, "structure": {"cell": {"a": 20.728, "b": 5.677, "c": 13.18, "beta": 93.81}, "sites": [["Sr", "4e", 0, 0.7205, 0.25], ["Sr", "8f", 0.0602, 0.2319, 0.057], ["U", "4c", 0.25, 0.25, 0], ["Te", "8f", 0.1009, 0.2759, 0.3708], ["Te", "8f", 0.1735, 0.2894, 0.6624], ["O", "8f", 0.0407, 0.4933, 0.4136], ["O", "8f", 0.0445, 0.0202, 0.3838], ["O", "8f", 0.0883, 0.3653, 0.2341], ["O", "8f", 0.0917, 0.169, 0.6343], ["O", "8f", 0.1699, 0.4752, 0.0592], ["O", "8f", 0.1929, 0.1562, 0.8965], ["O", "8f", 0.2172, 0.0517, 0.5938]], "relaxed_in": "r²SCAN", "starting_structure": "a measured one from the Crystallography Open Database"}, "ground_state": {"method": "r²SCAN", "program": "our DFT code", "energy_above_hull_meV_per_atom": 0, "magnetic_order": "none"}, "notes_on_the_results": {"notes": ["The remaining notes are on the crystal's structure and ground state.", "The ground state's band edges weren't searched for again with spin–orbit coupling, so its gap with that may be too wide."]}, "run_times": {"this_property": ["Our DFT code, r²SCAN single point with Bader charges (44 atoms, 60 k-points): 49 s on 16 vCPUs (AMD EPYC)."]}}